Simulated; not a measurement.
{"property": "energy of a planar fault in a random alloy", "host": "Si", "host_structure": "diamond-cubic", "alloy": "Si(1−x)Ge(x) at x = 0.167", "fault": "intrinsic stacking fault on (1 1 1)", "series": ["The intrinsic stacking fault on (1 1 1) in diamond-cubic Si(1−x)Ge(x)"], "definition": "The energy is the excess over the same cell before it slips, for each unit of area. It's the mean over six planes, each slipped in turn in its three directions, with no atoms changing places, and so with no segregation. The alloy is taken as random, in the host's structure, and needn't be stable so.", "method": "r²SCAN, with plane waves and PAW, in a leaning periodic cell of 144 atoms with no vacuum, and one fault in its 19 Å. The cell is a special quasirandom one of our own making, with as many guests in each plane, annealed so that their pairs, and the changes in those on slipping, are near a random alloy's. Its volume and atoms were relaxed. After each slip the atoms and the cell's height relaxed again. The plane waves faded out smoothly about a cutoff of 360 eV, with Gaussian smearing of 0.02 eV, and energies are taken to zero width. It was relaxed on 2×2×1 k-points, and its energy is on 3×3×2. The DFT code's search for lower electronic states ran on each final structure, and included magnetic ones. HSE06 and PBEsol repeated every slip as single points on r²SCAN's structures, at 300 and 300 eV. The structures were scaled by 0.998 for PBEsol, which brings the pure host to that functional's own volume. HSE06 took the coarser mesh, and its energies add r²SCAN's change from that to the finer one. There is no spin–orbit coupling, and no vibration or temperature. r²SCAN took 3 such cells, from different seeds, and the energy is their mean. The other methods took the first alone, and add r²SCAN's change from that to the mean. The details below are the first's.", "known_errors": "The changes from the pure host missed their check against six measured alloys, of Cu, Ag, Ni and Ge. All fell, as measured, but five fell too far, and the median error was 91% (19 mJ/m²). In Cu that can take the energy below zero, where the measured ones stay positive. The one semiconductor was GeSi, whose measured change is within its own error. Real alloys needn't be random. Denser k-meshes moved three metallic alloys' energies by about 2 mJ/m² or less, which is up to a third of a small one. Six pure metals in this short cell were within 3 mJ/m² of their own records, which is 16% for Ag. Dilute cells from different seeds can be alike, and then understate the error.", "fault_energy_mJ_per_m2": {"r2SCAN": 56.4, "HSE06": 53.0, "PBEsol": 37.8}, "agreement": "The methods agree on the sign. They span 18.6, or 38% of their mean size.", "by_cell_r2SCAN_mJ_per_m2": [56.4, 56.5, 56.3], "by_slip_mJ_per_m2": {"r2SCAN": [57.2, 55.9, 56.1, 55.8, 57.2, 55.6, 57.0, 56.1, 55.6, 55.8, 57.0, 57.7, 57.6, 56.1, 56.0, 55.9, 55.8, 56.9], "HSE06": [54.2, 52.2, 52.8, 52.3, 54.0, 51.9, 53.7, 52.8, 51.9, 52.0, 53.4, 54.4, 54.2, 52.5, 52.5, 52.4, 52.4, 53.8], "PBEsol": [38.8, 37.0, 37.7, 37.1, 38.8, 36.7, 38.4, 37.6, 36.8, 37.0, 38.2, 39.2, 38.8, 37.5, 37.4, 37.3, 37.3, 38.6]}, "standard_deviation_of_single_slips_r2SCAN_mJ_per_m2": 0.7, "at_the_fault_r2SCAN": {"on_the_coarser_mesh_mJ_per_m2": 56.5, "expansion_along_the_normal_ang": 0.04, "bonds_across_a_plane": {"Ge–Ge": {"count": 1.0, "mean_ang": 2.444}, "Ge–Si": {"count": 10.0, "mean_ang": 2.4}, "Si–Si": {"count": 25.0, "mean_ang": 2.362}}}, "before_the_slip_r2SCAN": {"a_ang": 5.478, "a_over_the_host's": 1.0062, "bonds_in_the_cell": {"Ge–Ge": {"count": 8.0, "mean_ang": 2.438}, "Ge–Si": {"count": 80.0, "mean_ang": 2.396}, "Si–Si": {"count": 200.0, "mean_ang": 2.36}}, "mean_bader_charges_e": {"Si": 0.06, "Ge": -0.32}, "cell_ang": [[11.621, -6.709, 0.0], [0.0, 13.419, 0.0], [0.0, 0.0, 18.977]], "atoms_ang": ["Si 1.943 1.117 0.391", "Si 3.887 4.426 0.421", "Si 5.808 1.112 0.399", "Si 7.733 4.476 0.354", "Si 9.635 1.134 0.397", "Ge -0.008 11.188 0.403", "Ge 1.934 7.861 0.414", "Si 3.887 -2.227 0.389", "Si 5.859 7.844 0.369", "Si 7.741 -2.230 0.410", "Si 9.684 -5.587 0.394", "Si 0.003 4.434 0.405", "Si 1.942 1.115 2.759", "Si 3.872 4.451 2.778", "Si 5.803 1.104 2.768", "Ge 7.721 4.456 2.752", "Si 9.678 1.148 2.757", "Si 0.032 11.171 2.797", "Si 1.924 7.835 2.804", "Si 3.865 -2.231 2.756", "Ge 5.817 7.831 2.762", "Si 7.720 -2.239 2.769", "Si 9.697 -5.551 2.757", "Si 0.033 4.457 2.755", "Si 3.874 2.222 3.563", "Si 5.777 5.578 3.578", "Si 7.734 2.205 3.568", "Ge 9.708 5.614 3.577", "Si -0.012 8.946 3.573", "Si 1.946 -1.110 3.556", "Si 3.853 8.965 3.537", "Si 5.793 -1.127 3.553", "Si 7.771 -4.454 3.572", "Ge 9.696 -1.117 3.546", "Si 0.019 2.237 3.551", "Si 1.946 5.589 3.524", "Si 3.881 2.225 5.928", "Si 5.820 5.586 5.937", "Si 7.736 2.262 5.927", "Si 9.686 5.602 5.968", "Si -0.048 8.937 5.932", "Si 1.926 -1.083 5.919", "Ge 3.906 8.936 5.927", "Si 5.784 -1.130 5.913", "Si 7.766 -4.467 5.933", "Si 9.706 -1.134 5.942", "Si 0.002 2.227 5.918", "Ge 1.940 5.581 5.922", "Si -0.004 0.011 6.727", "Si 1.938 3.315 6.702", "Si 3.868 -0.005 6.713", "Si 5.804 3.358 6.720", "Ge 7.742 -0.004 6.718", "Si 9.664 3.366 6.721", "Si -0.017 6.718 6.730", "Ge 1.905 10.079 6.734", "Si 3.901 6.687 6.740", "Si 5.849 -3.337 6.730", "Si 7.750 6.715 6.719", "Si 9.701 -3.361 6.699", "Si -0.003 -0.007 9.091", "Ge 1.952 3.345 9.102", "Si 3.850 -0.026 9.072", "Si 5.822 3.383 9.085", "Si 7.742 -0.027 9.109", "Si 9.677 3.380 9.079", "Si 0.028 6.712 9.084", "Si 1.929 10.062 9.129", "Si 3.882 6.720 9.096", "Si 5.804 -3.349 9.092", "Si 7.743 6.709 9.081", "Ge 9.682 -3.359 9.100", "Si 1.936 1.074 9.883", "Si 3.908 4.498 9.891", "Ge 5.797 1.119 9.889", "Si 7.751 4.483 9.879", "Ge 9.689 1.124 9.896", "Si -0.007 11.183 9.861", "Si 1.944 7.827 9.888", "Si 3.868 -2.239 9.881", "Si 5.818 7.834 9.848", "Si 7.717 -2.237 9.906", "Si 9.676 -5.628 9.888", "Si 0.006 4.505 9.892", "Si 1.950 1.081 12.232", "Si 3.879 4.495 12.249", "Si 5.840 1.101 12.285", "Si 7.744 4.460 12.248", "Si 9.685 1.119 12.296", "Ge -0.011 11.184 12.261", "Si 1.929 7.827 12.255", "Si 3.881 -2.220 12.246", "Ge 5.809 7.829 12.246", "Si 7.749 -2.232 12.267", "Si 9.648 -5.610 12.247", "Si -0.001 4.514 12.241", "Ge 3.879 2.235 13.055", "Si 5.820 5.562 13.046", "Si 7.754 2.235 13.059", "Si 9.648 5.597 13.065", "Si 0.000 8.923 13.064", "Si 1.958 -1.115 13.061", "Si 3.847 8.972 13.009", "Si 5.817 -1.125 13.061", "Si 7.760 -4.455 13.052", "Si 9.677 -1.112 13.045", "Ge 0.000 2.235 12.997", "Si 1.940 5.595 13.035", "Si 3.882 2.235 15.454", "Si 5.848 5.556 15.402", "Si 7.745 2.238 15.424", "Si 9.681 5.585 15.425", "Si -0.003 8.951 15.423", "Si 1.943 -1.111 15.426", "Ge 3.870 8.986 15.398", "Si 5.816 -1.105 15.426", "Si 7.724 -4.484 15.410", "Si 9.669 -1.084 15.403", "Ge 0.026 2.220 15.437", "Si 1.908 5.567 15.394", "Si 0.000 -0.035 16.222", "Si 1.968 3.363 16.233", "Si 3.877 -0.001 16.223", "Si 5.818 3.341 16.215", "Si 7.743 0.014 16.213", "Si 9.676 3.349 16.201", "Si -0.008 6.711 16.172", "Si 1.911 10.087 16.211", "Ge 3.878 6.675 16.171", "Si 5.832 -3.329 16.214", "Si 7.752 6.706 16.202", "Ge 9.656 -3.331 16.232", "Si 0.000 0.030 18.581", "Si 1.947 3.349 18.592", "Si 3.878 0.003 18.586", "Si 5.811 3.338 18.577", "Si 7.730 -0.005 18.584", "Si 9.654 3.347 18.561", "Ge -0.041 6.691 18.570", "Si 1.960 10.100 18.560", "Ge 3.912 6.681 18.603", "Si 5.822 -3.345 18.576", "Si 7.765 6.711 18.565", "Si 9.671 -3.354 18.626"]}, "run_times": ["r²SCAN relaxation of the perfect crystal, in the DFT code (2 atoms): 6 s on 8 vCPUs (AMD EPYC).", "r²SCAN relaxation and single point of the perfect alloy, in the DFT code, 3 runs (144 atoms): 302 to 354 s each on 16 vCPUs (AMD EPYC).", "r²SCAN relaxation and single point of the alloy, slipped on one plane, in the DFT code, 54 runs (144 atoms): 220 to 395 s each on 16 vCPUs (AMD EPYC).", "HSE06 single points on r²SCAN's structures, in the DFT code (144 atoms): 124 s on one H100.", "PBEsol search for the perfect crystal's volume, in the DFT code (2 atoms): 4 s on 8 vCPUs (AMD EPYC).", "PBEsol single points on r²SCAN's structures, in the DFT code, 19 runs (144 atoms): 98 to 125 s each on 16 vCPUs (AMD EPYC)."]}